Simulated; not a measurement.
{"material": "amorphous P₁₂Ge₁₁As₉Se₆₈", "family": "selector and phase-change alloys", "design": {"base": "Se", "second": "As", "second_percent": 9, "third": "Ge", "third_percent": 11, "fourth": "P", "fourth_percent": 12}, "nominal_atomic_percent": {"As": 9.0, "Ge": 11.0, "P": 12.0, "Se": 68.0}, "method": "A learned potential (a NEP) cooled 6 melts of about 100 atoms (starting temperature 1200 K) at 0.7 K/ps, under 0.3 GPa, and another, PET-MAD, annealed them. r²SCAN+rVV10 then relaxed each glass's atoms and volume at 0 K. The melts were cooled under a load, which was chosen to bring six trial glasses near their measured densities. So fast a quench leaves more disorder than a real glass has, and the composition may really crystallise or unmix. VASP then calculated the cells in r²SCAN+rVV10 at one k-point, without spin. A cell counts as relaxed if no force is over 0.15 eV/Å. A learned potential proposes how the ions follow a strain or a field, and directions in which it slides are pinned. That can leave one cell's modulus a fifth too high. The moduli are Voigt's averages, an upper bound. Neighbours are counted within 0.4 Å of the sum of their covalent radii but not across four-membered rings, and their means are over the atoms. The mean bond length averages each kind of bond's median. The formation energy is from the elements' crystals and molecules, whose runs had their own cutoff and k-meshes, with no correction. The electrons' responses are plain r²SCAN's. The spectrum is of independent electrons on a finer mesh, with the empty bands raised by HSE06's shift. Tauc's line is fitted where α is 100,000 to 400,000 per cm. The index is at 1550 nm, from that spectrum alone. The index leaves out the defects' absorption, below the Tauc gap or under 0.25 eV in r²SCAN. A nearly gapless cell's index can be a fifth from the others'.", "check_against_measurements": {"summary": "Against measurements on chalcogenide films and glasses, this method's mean error, and its root-mean-square error in a change, were: density 3% low and 4% (32 cases, and 1 with no value); Young's modulus 14% low and 20% (32 cases); index 7% high and 11% (18 cases); dielectric constant κ 4% high and 24% (8 cases, and 2 with no value); Tauc gap 22% low and 29% (27 cases). Over amorphous materials of all sorts, they were 1% high and 2% for 50 bond lengths, and 1% high and 13% for 53 coordination numbers. Between like materials the Tauc gap did no better than predicting no change. There were too few cases to judge dielectric constant κ. No formation energy or thermal conductivity was compared.", "properties": {"density": {"bar": "met", "least_change_taken_as_resolved": "10%"}, "Young's modulus": {"bar": "missed, with an error in a change of 20%, against a bar of 13% and 44% for predicting no change", "least_change_taken_as_resolved": "22%"}, "refractive index": {"bar": "missed, with an error in a change of 11%, against a bar of 3.5% and 22% for predicting no change", "least_change_taken_as_resolved": "13%"}, "mean bond length": {"bar": "missed, with an error in a change of 2.7% among films, against a bar of 2% and 22% for predicting no change", "least_change_taken_as_resolved": "4%"}, "mean coordination number": {"bar": "missed, with an error in a change of 13% (15% among films), against a bar of 10% and 69% for predicting no change", "least_change_taken_as_resolved": "17%"}}, "failed": {"Tauc gap, between like materials": "an error in a change of 29%, against a bar of 9% and 24% for predicting no change"}}, "remarks": ["Tauc's line is fitted to the cells' mean r²SCAN spectrum of independent electrons, raised by that much, where α is 100,000 to 400,000 cm⁻¹."], "density_g_per_cm3": {"mean": 4.06, "standard_error": 0.029, "cells": 6}, "youngs_modulus_gpa": {"mean": 16.339, "standard_error": 1.022, "cells": 5}, "refractive_index": {"mean": 2.679, "standard_error": 0.023, "cells": 4}, "static_dielectric_constant": {"mean": 10.343, "standard_error": 0.679, "cells": 4}, "tauc_gap_ev": {"mean": 1.482, "standard_error": 0.047, "cells": 4}, "mean_coordination": {"mean": 2.433, "standard_error": 0.003, "cells": 6}, "mean_bond_length_angstrom": {"mean": 2.361, "standard_error": 0.002, "cells": 6}, "formation_energy_ev_per_atom": {"mean": -0.06, "standard_error": 0.003, "cells": 6}, "reuss_lower_bound_on_youngs_modulus_gpa": 14.093, "neighbours": {"As": {"P": {"number": 0.074, "median_distance_angstrom": 2.411}, "Se": {"number": 2.926, "median_distance_angstrom": 2.431}}, "Ge": {"Se": {"number": 3.955, "median_distance_angstrom": 2.383}}, "P": {"As": {"number": 0.056, "median_distance_angstrom": 2.411}, "P": {"number": 0.222, "median_distance_angstrom": 2.254}, "Se": {"number": 2.986, "median_distance_angstrom": 2.285}}, "Se": {"As": {"number": 0.387, "median_distance_angstrom": 2.431}, "Ge": {"number": 0.64, "median_distance_angstrom": 2.383}, "P": {"number": 0.527, "median_distance_angstrom": 2.285}, "Se": {"number": 0.407, "median_distance_angstrom": 2.366}}}, "spectrum": {"note": "Near and below the gap it includes the defect states that so fast a quench leaves.", "photon_energy_ev": [0.5, 1.0, 1.5, 2.0, 2.5, 3.0, 3.5, 4.0, 4.5], "epsilon_2": [0.0, 0.018, 0.159, 1.442, 3.768, 5.794, 6.908, 7.544, 7.731]}, "notes_on_the_results": {"remarks": ["Cell 5 gave no elastic constants. They came out unstable, which this method's noise can cause.", "HSE06's highest filled and lowest empty levels at Γ, which may be a defect's, lie 1.40, 1.11, 1.83, 1.47 eV apart in the cells. It puts the six levels on each side of the gap 0.54 eV further apart, on average, than r²SCAN does.", "The cells' own indices are 2.687, 2.677, 2.620, 2.730, and those cells' mean density is 4.103 g/cm³."]}, "run_times": ["melt and quench on a learned NEP in LAMMPS, and an anneal on PET-MAD-S 1.6, 6 runs (97 to 103 atoms): 774 to 1,744 s each on 4 vCPUs (AMD EPYC, Intel Xeon).", "r²SCAN+rVV10 relaxation in VASP, 6 runs (97 to 103 atoms): 474 to 2,088 s each on 16 vCPUs (AMD EPYC, Intel Xeon).", "r²SCAN response to a field in VASP, 4 runs (97 to 103 atoms): 1,070 to 3,954 s each on 16 vCPUs (AMD EPYC, Intel Xeon).", "r²SCAN+rVV10 force constants in VASP, 4 runs (97 to 103 atoms): 404 to 796 s each on 16 vCPUs (AMD EPYC, Intel Xeon).", "r²SCAN+rVV10 elastic constants in VASP, 5 runs (97 to 103 atoms): 870 to 2,036 s each on 16 vCPUs (AMD EPYC, Intel Xeon).", "HSE06 levels in VASP, 4 runs (97 to 103 atoms): 220 to 453 s each on 16 vCPUs (AMD EPYC, Intel Xeon).", "r²SCAN optical spectrum in VASP, 4 runs (97 to 103 atoms): 586 to 814 s each on 16 vCPUs (AMD EPYC).", "r²SCAN+rVV10 elastic constants in VASP, with no result: 1,076 s on 16 vCPUs (AMD EPYC)."]}